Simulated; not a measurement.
{"formula": "CuAsO4", "space_group": "I4_1md", "property": "refractive index and optical absorption", "method": {"name": "r²SCAN by independent particles, moved to HSE06's gap, without excitons, local fields, phonons or spin–orbit coupling", "program": "dft", "known_error": "We have no test on magnets, and in our tests on 54 other crystals with direct gaps over 1.2 eV, it missed the refractive index measured below the gap by 3% on average."}, "notes": ["HSE06 can hold up moments and open a false gap in a compound of more than divalent copper that is really a metal.", "The onsets share the error of HSE06's gap. In our tests on nine magnetic oxides of copper, HSE06's gap was always wider than the measured one, by 1.4 eV on average.", "The remaining notes are on the crystal's structure and ground state.", "r²SCAN can choose the wrong magnetic order, or give one to a crystal that really has none."], "caution": "Some of these results are doubtful; see the notes after them.", "structure": {"cell": {"a": 6.245, "c": 5.788}, "sites": [["Cu", "4a", 0, 0, 0], ["As", "4a", 0, 0, 0.4857], ["O", "8b", 0, 0.1913, 0.2561], ["O", "8b", 0, 0.1908, 0.7276]], "relaxed_in": "r²SCAN", "starting_structure": "a calculated one from the Alexandria database"}, "values": {"refractive_index_at_long_wavelengths": 2.79, "electronic_permittivity": 7.76, "refractive_index_at_589_nm": 3.62, "refractive_index_at_589_nm_by_polarisation": {"across c": 3.75, "along c": 3.2}, "birefringence_at_long_wavelengths": 0.051, "birefringence_at_589_nm": 0.963, "abbe_number": null, "onset_of_direct_absorption_at_1_per_μm_eV": 2.03, "onset_above_band_gap_eV": 0.21, "onset_of_direct_absorption_at_10_per_μm_eV": 2.06, "direct_absorption_at_589_nm_per_μm": 14, "efficiency_of_an_ideal_solar_cell_0.5_μm_thick_by_direct_absorption_percent": 19.3}, "ground_state": {"method": "r²SCAN", "program": "dft", "energy_above_hull_meV_per_atom": 72, "magnetic_order": "antiferromagnetic"}, "notes_on_the_results": {"notes": ["Every transition is moved up by 1.60 eV, which makes the least direct gap 2.03 eV, as in HSE06. The band gap in HSE06 is 1.82 eV, and without phonons nothing is absorbed between the two.", "The transition across r²SCAN's least direct gap is weak: its Kane energy 2|p|²/m is 0.41 eV, as a mean over polarisations (0.61 across c and 0.00 along c). The first transition at that point whose mean Kane energy is 1 eV or more lies 2.97 eV higher. But absorption is strong just above that gap, so the transition across the least direct gap doesn't describe the edge.", "Some polarisation reaches 1 per μm at 2.03 eV, and at 2.33 eV all of them do, a spread of 0.29 eV. By axis, it is first reached at 2.03 eV across c and 2.23 eV along c.", "Up to 9 eV, the mean ε₂, smoothed by 0.1 eV, has peaks of 12 at 2.7 eV, 10 at 3.4 eV and 5.0 at 5.5 eV.", "Light of 589 nm lies above the direct gap, so the index there is the real part of a complex one, which we haven't tested and which can change fast with the wavelength. The mean index rises by 0.5074 from 656 to 486 nm, for an Abbe number of 5.1, which doesn't count, since the crystal absorbs at or near those wavelengths.", "The mean indices, the absorption, its onsets and the efficiency are from n and k averaged over the three principal polarisations, whose permittivities are the eigenvalues of the complex tensor. The electronic permittivity is the mean of those eigenvalues in the static limit, and so needn't be the mean index squared. At 589 nm the three polarisations have indices of 3.20, 3.52 and 4.16, and coefficients 4πk/λ of 0.08, 0.04 and 42 per μm. The calculated state has less symmetry than the space group, so the principal polarisations aren't those that the space group singles out, and this spectrum is that of one domain. A figure across c is from ε averaged over that plane. The onsets that are given for single polarisations are for linear ones, which needn't be these. Where the polarisations differ much, a real film or powder can be far from their mean, depending on its grains' size and orientation.", "Sunlight (AM1.5G) offers 19.0 mA/cm² above the band gap of 1.82 eV, of which a film 500 nm thick on a mirror, with no reflection at its front, absorbs 13.8 by direct transitions. With only the radiative loss of a perfect absorber with that gap, a film's efficiency would be 19.3%. That is as uncertain as the absorption near the edge.", "The shift exceeds the gap that it corrects, so the strength of the absorption near the edge is uncertain. Where that absorption is strong, the index is uncertain too, even at long wavelengths. In a magnet one shift for all transitions is crude, and those within an ion's own shell, which colour many such crystals, are missing. Its magnetic order, with its orbitals, has less symmetry than the given structure, and so adds to any difference between polarisations. Domains, or warmth, would average that part out.", "The order of its spins splits polarisations that the given structure makes alike, so the spread of the onsets is unsure, and the birefringence may owe something to that order.", "The remaining notes are on the crystal's structure and ground state.", "Another structure of this formula, one built by analogy with a form of AuAsO₄, in space group C2/c, lies 15 meV per atom below the crystal.", "In its magnetic order, a distortion shifts atoms by up to 0.02 Å, which is averaged out in the structure that is given.", "Without a U, the gap in r²SCAN of a compound with moments on an open d shell can be several times too narrow."]}, "run_times": {"this_property": ["HSE06 single point with band energies (24 atoms, 32 k-points, bands at 2 k-points, spin-polarised): 46 s on 16 vCPUs (AMD EPYC).", "r²SCAN single point with independent-particle optics (24 atoms, 192 k-points, 173 bands, k·p interpolation between the k-points, spin-polarised): 55 s on 16 vCPUs (AMD EPYC).", "r²SCAN single point with independent-particle optics (24 atoms, 192 k-points, 1 k-point for the optics, 27 empty bands, spin-polarised): 92 s on 16 vCPUs (Intel Xeon).", "Together these used 51 vCPU-minutes."]}}